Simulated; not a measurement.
{"formula": "Li3CeSc2Se6", "space_group": "C2/m", "property": "orbital make-up of the electronic states", "method": {"name": "r²SCAN, with Löwdin's projections of the states", "program": "our DFT code", "known_error": "In our tests on 61 crystals, our DFT code and VASP agreed within 0.05 eV on a centre and 1 point on a share nine times in ten, but another choice of orbitals often changes a share by 10 to 60% of itself, and typically moves a centre by 0.1 eV, or by 0.3 for an early metal's d and 0.7 for a metal's p."}, "notes": ["Our DFT code projects the states on free atoms' orbitals, made orthogonal by Löwdin's method, and our own script averages over energy, so counts and shares are approximate.", "A shell's centre is the mean energy of the middle 80% of its filled states, over all its element's atoms, and its marks are the means around their 10% and 90% points. Its count includes its share of the bonds, so a formally empty shell has one too.", "The shares of the highest filled and the lowest empty state are means over any states that are degenerate with them. Those within 0.3 eV can differ, since a flatter band nearby can outweigh that state.", "The rest of the states lies in shells that aren't named, such as most elements' outer s, or in no orbital, as between the atoms. Most metals' empty p shells aren't projected on, so their neighbours' counts and shares take in part of that weight.", "The d shells of Ce and Sc are wide enough to take in part of the neighbours' states, so their weight in the filled states can be too high.", "These states are calculated without spin–orbit coupling, which would split Ce 4f and Se 4p.", "The remaining notes are on the crystal's structure and ground state.", "r²SCAN leaves the 4f electron of trivalent Ce at the Fermi level, which can make an insulator a metal. A partly filled 4f shell has several states in r²SCAN, and a calculation can end in one that is up to 0.1 eV per atom above the lowest.", "Beside the open 4f shell of trivalent Ce, Eu or Yb, the gap in r²SCAN usually opens at the 4f levels, and was 4 to 8 times too narrow in our tests on five oxides.", "r²SCAN can choose the wrong magnetic order, or give one to a crystal that really has none."], "caution": "The crystal's structure or ground state is in some doubt; see the notes after the results.", "structure": {"cell": {"a": 6.923, "b": 11.999, "c": 6.838, "beta": 109.72}, "sites": [["Li", "2a", 0, 0, 0], ["Li", "4g", 0, 0.3315, 0], ["Ce", "2d", 0, 0.5, 0.5], ["Sc", "4h", 0, 0.1668, 0.5], ["Se", "4i", 0.227, 0, 0.7481], ["Se", "8j", 0.2406, 0.1778, 0.2551]], "relaxed_in": "r²SCAN", "starting_structure": "a calculated one from the Alexandria database"}, "values": {"filled_shells": {"Ce 5d": {"electrons_per_atom": 1.9, "centre_eV": null, "lower_mark_eV": null, "upper_mark_eV": -2.4}, "Ce 4f": {"electrons_per_atom": 1.3, "centre_eV": -0.27, "lower_mark_eV": -2.4, "upper_mark_eV": 0.0}, "Sc 3d": {"electrons_per_atom": 1.6, "centre_eV": null, "lower_mark_eV": null, "upper_mark_eV": -2.3}, "Se 4p": {"electrons_per_atom": 4.9, "centre_eV": -3.19, "lower_mark_eV": -4.6, "upper_mark_eV": -2.0}}, "shares_within_0.3_eV_of_the_valence_band_top_percent": {"Ce 4f": 99, "Sc 3d": 1}, "shares_within_0.3_eV_of_the_conduction_band_bottom_percent": {"Sc 3d": 62, "Ce 5d": 19, "Se 4p": 7, "Ce 4f": 6, "the rest": 7}, "shares_of_the_highest_filled_state_percent": {"Ce 4f": 99}, "shares_of_the_lowest_empty_state_percent": {"Sc 3d": 62, "Ce 5d": 24, "Se 4p": 6, "the rest": 8}, "other_spins_edge_below_the_valence_band_top_eV": 1.32, "other_spins_edge_above_the_conduction_band_bottom_eV": 0.05, "top_and_bottom_have_opposite_spins": false}, "ground_state": {"method": "r²SCAN", "program": "our DFT code", "energy_above_hull_meV_per_atom": 16, "magnetic_order": "ferromagnetic", "kind_of_order_is_decided_in_this_method": false}, "notes_on_the_results": {"notes": ["Part of Ce 5d lies far down, among the s bands, which pull its lower mark down to −12.8 eV, and can pull its centre too, which comes out at −4.46 eV, so neither is given as a value.", "Part of Sc 3d lies far down, among the s bands, which pull its lower mark down to −8.8 eV, and can pull its centre too, which comes out at −3.39 eV, so neither is given as a value.", "Energies are from the valence-band top, and states are counted down to −12 eV, or −17 for Ce 5d, Sc 3d and Se 4p. A shell may have gaps between its marks, so its centre is a mean and needn't be a level. Weight in a distant band can pull a mark far out, and the centre too.", "The remaining notes are on the crystal's structure and ground state.", "The magnetic order is undecided, since the lowest states are too close to rank with confidence."]}, "run_times": {"this_property": ["Our DFT code, r²SCAN single point with density of states (12 atoms, 5×5×5 k-mesh, 900-point k-mesh for the density of states, spin-polarised): 2.0 min on 16 vCPUs (Intel Xeon)."]}}